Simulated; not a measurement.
{"formula": "HfB2O5", "space_group": "P2_1/c", "property": "relaxed structure and ground state", "method": {"name": "r²SCAN+D3", "program": "dft", "in_general": "The crystal is relaxed with density functional theory in a plane-wave PAW code, using r²SCAN+D3, with spin. That is r²SCAN, a meta-GGA functional, with the D3(BJ) correction for dispersion forces. DFT starts from a learned potential's guess (PET-MAD or PET-OMat) where that lies near the starting structure, and from the starting structure too where the guess goes far. A few collinear magnetic orders are tried wherever a moment survives, and the relaxation keeps the starting symmetry unless such an order lowers it. All this is at 0 K, for perfectly ordered crystals, without zero-point energy, spin–orbit coupling or a Hubbard U. D3 adds an attraction between pairs of atoms, whose strength goes by their elements and their numbers of neighbours. It is used with Becke–Johnson damping and without its three-body term. D4 has one, but its pair terms differ too, since they depend on charges and have other fitted numbers. In the binding between layers, chains or molecules, that difference outweighed the triples in about half of 38 crystals that we compared. For some elements the pairs' strength can change abruptly with the number of neighbours, which put steps of up to 75 meV per atom in the energies of their measured crystals as we scaled the cells. Such steps turned up with Cr, Mn, Fe, Co, Ni, Ge, Mo, Tc, Ru, Pd, In, Sn, W, Re, Tl and Pb, though seldom with some of them."}, "structure": {"cell": {"a": 4.373, "b": 6.894, "c": 8.95, "beta": 90.77}, "sites": [["Hf", "4e", 0.0015, 0.1127, 0.1708], ["B", "4e", 0.4637, 0.0867, 0.6661], ["B", "4e", 0.4732, 0.7291, 0.5766], ["O", "4e", 0.2134, 0.59, 0.8211], ["O", "4e", 0.2322, 0.5966, 0.532], ["O", "4e", 0.3041, 0.1554, 0.8079], ["O", "4e", 0.3287, 0.605, 0.1503], ["O", "4e", 0.3459, 0.2212, 0.5542]], "relaxed_in": "r²SCAN+D3", "starting_structure": "a calculated one from the Materials Project", "before_relaxation": {"space_group": "P2_1/c", "cell": {"a": 4.373, "b": 6.889, "c": 8.959, "beta": 90.62}, "sites": [["Hf", "4e", 0.0008, 0.1119, 0.1705], ["B", "4e", 0.464, 0.0869, 0.6668], ["B", "4e", 0.4731, 0.7287, 0.5762], ["O", "4e", 0.2123, 0.5904, 0.8201], ["O", "4e", 0.2306, 0.5965, 0.5317], ["O", "4e", 0.3034, 0.155, 0.8086], ["O", "4e", 0.329, 0.6052, 0.1508], ["O", "4e", 0.3464, 0.2224, 0.5553]]}}, "values": {"volume_Å3_per_atom": 8.43, "density_g_per_cm3": 6.9, "formation_energy_eV_per_atom": -3.071, "band_gap_eV": 5.02, "least_direct_gap_eV": 5.15, "magnetic_order": "none"}, "notes_on_the_results": {"notes": ["Relaxed HfB₂O₅: space group P2_1/c, 32 atoms in the primitive cell, 8.43 Å³ per atom, 6.90 g/cm³", "Neighbours: Hf has 8 O at 2.07 to 2.40 Å. B1 and B2 have 4 O at 1.42 to 1.53 Å. O1 and O2 have 1 B at 1.42 to 1.45 Å and 2 Hf at 2.07 to 2.26 Å. O3 has 2 B at 1.50 and 1.53 Å (112° apart) and 2 Hf at 2.29 and 2.40 Å. O4 and O5 have 2 B at 1.45 to 1.47 Å (121 to 125° apart) and 1 Hf at 2.17 Å. The shortest Hf–Hf distance is 3.43 Å.", "Formation energy: −3.071 eV per atom, from hcp Hf (space group P6_3/mmc), α-rhombohedral B (space group R-3m) and O₂ molecules.", "Magnetism: no moments survive from a start with parallel spins.", "Band gap (r²SCAN+D3): 5.02 eV, indirect, from the zone-boundary point k = (0.5, 0, 0) to Γ. The least direct gap is 5.15 eV, at a point near k = (0.03, 0.18, −0.1). Here k is in the reciprocal axes of the conventional cell."]}, "run_times": {"this_calculation": ["The learned potential PET-MAD, first guess at the structure, which DFT may not use (32 atoms): 17 s on 4 vCPUs (Intel Xeon).", "r²SCAN+D3 single point, 2 runs (32 atoms): 9 s (144 k-points) and 14 s (36 k-points, spin-polarised) on 16 vCPUs.", "r²SCAN+D3 relaxation (32 atoms, 36 k-points, 6 steps): 11 s on 16 vCPUs (AMD EPYC).", "r²SCAN+D3 single point with band energies, 3 runs (32 atoms, 36 k-points): from 5 s (bands at 17 k-points) to 25 s (bands at 93 k-points) on 16 vCPUs, summing to 46 s.", "s-dftd3, D3 dispersion energies at several volumes (32 atoms): 1 s on 4 vCPUs (AMD EPYC).", "Together these used 23 vCPU-minutes."]}}